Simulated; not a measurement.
{"formula": "GaTi2Te4", "space_group": "C2/m", "property": "magnetic moments under pressure", "method": {"name": "r²SCAN+rVV10, from cells of slightly less and more volume with the shape and atoms relaxed, at 0 K", "program": "dft", "known_error": "In our tests of r²SCAN on three strongly magnetic metals, the net moment's fall with pressure was within 12% of the measured one in two of them, but three times too small in YFe₂, and in 29 crystals whose d ln m/d ln V was 1 or more, another meta-GGA found no magnetic order in half, and typically differed by a factor of two in the rest."}, "notes": ["The values leave out spin–orbit coupling.", "The remaining notes are on the crystal's structure and ground state.", "r²SCAN+rVV10 can give a metal moments that are too large, or that the real one lacks, and can choose the wrong order."], "caution": "The crystal's structure or ground state is in some doubt; see the notes after the results.", "structure": {"cell": {"a": 15.38, "b": 3.856, "c": 6.814, "beta": 110.98}, "sites": [["Ga", "2a", 0, 0, 0], ["Ti", "4i", 0.2599, 0, 0.3006], ["Te", "4i", 0.1204, 0, 0.4685], ["Te", "4i", 0.3494, 0, -0.0018]], "relaxed_in": "r²SCAN+rVV10", "starting_structure": "a calculated one from the Alexandria database"}, "values": {"log_moment_slope_with_log_volume": -1.14, "hydrostatic_bulk_modulus_GPa": 30.6}, "ground_state": {"method": "r²SCAN+rVV10", "program": "dft", "energy_above_hull_meV_per_atom": 104, "magnetic_order": "antiferromagnetic", "kind_of_order_is_decided_in_this_method": false}, "notes_on_the_results": {"notes": ["With 2% less and more volume (steps of 0.02 in ln V), and the shape and atoms relaxed, in the same magnetic order, the pressure changes by +0.63 and −0.59 GPa, which is a bulk modulus of 30.6 GPa. Each 1% of volume changes a by 0.50%, b by 0.28% and c by 0.20%, and the angles too.", "The integral of the spin density's size, which is 0.32 μB per atom, changes by +2.51% when squeezed and by −2.05% when stretched, so d ln m/d ln V is −1.14.", "The remaining notes are on the crystal's structure and ground state.", "The magnetic order is undecided, since the lowest states are too close to rank with confidence."]}, "run_times": {"this_property": ["r²SCAN+rVV10 relaxation in a fixed cell, 9 runs (14 atoms, 240 k-points, spin-polarised): from 44 s (4 steps) to 2.2 min (3 steps) on 16 vCPUs, summing to 12 min."]}}